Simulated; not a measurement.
{"formula": "Li3V5O10", "space_group": "P-1", "property": "magnetic ground state among collinear orders", "method": {"name": "r²SCAN+U (U = 1 eV on V)", "program": "dft", "known_error": "On oxides and halides with a U in our tests, it told rightly whether a magnet has a net moment or is an antiferromagnet in 158 of 184, missed measured ordered moments by 0.3 μB on average, and gave an order to 10 of 11 that really have none. Its competing phases and elements may have used any of our builds. Put on one zero, their energies agreed within 0.13 meV per atom in nine of ten, but about one magnetic run in fifty ended in another state."}, "notes": ["The moments are spins alone, and a site's is that within a sphere whose radius is about 0.4 of its atom's shortest bond.", "A label such as V1 counts that element's sites, in the structure's order.", "In our tests on oxides, the gap in r²SCAN with a U missed measured ones by 0.5 eV on average, and was about as often too wide as too narrow."], "caution": "Some of these results are doubtful; see the notes after them.", "structure": {"cell": {"a": 5.047, "b": 5.075, "c": 7.776, "alpha": 74.41, "beta": 73.25, "gamma": 76.88}, "sites": [["Li", "1a", 0, 0, 0], ["Li", "2i", 0.4746, 0.6912, 0.1135], ["V", "1h", 0.5, 0.5, 0.5], ["V", "2i", 0.0219, 0.3796, 0.1865], ["V", "2i", 0.0427, 0.194, 0.5964], ["O", "2i", 0.1884, 0.0419, 0.172], ["O", "2i", 0.2115, 0.6073, 0.9809], ["O", "2i", 0.2188, 0.8251, 0.5555], ["O", "2i", 0.2259, 0.4584, 0.3559], ["O", "2i", 0.2598, 0.3003, 0.7291]], "relaxed_in": "r²SCAN+U (U = 1 eV on V)", "starting_structure": "a calculated one from the Materials Project"}, "values": {"magnetic_order": "antiferromagnetic", "kind_of_order_is_decided_in_this_method": true, "net_moment_μB_per_formula_unit": 0.0, "site_moments_μB": {"V1": [1.48, -1.48], "V2": [0.79, -0.79], "V3": [1.46, -1.46], "O1": [0.06, -0.06]}, "list_of_orders": [{"order": "spins opposed in none of the V2–V2 pairs at 2.88 Å, all of the V3–V3 pairs at 2.93 Å, all of the V1–V3 pairs at 2.93 Å, none of the V2–V3 pairs at 2.98 Å, all at 3.00 Å, none of the V1–V3 pairs at 3.89 Å and none of the V1–V2 pairs at 4.12 Å", "energy_meV_per_magnetic_atom": -12.1}, {"order": "the ground state's order (spins opposed in none of the V2–V2 pairs at 2.88 Å, none of the V3–V3 pairs at 2.93 Å, all of the V1–V3 pairs at 2.93 Å, none of the V2–V3 pairs at 2.98 Å, all at 3.00 Å, none of the V1–V3 pairs at 3.89 Å and all of the V1–V2 pairs at 4.12 Å)", "energy_meV_per_magnetic_atom": -11.4}, {"order": "spins opposed in all of the V2–V2 pairs at 2.88 Å, none of the V3–V3 pairs at 2.93 Å, all of the V1–V3 pairs at 2.93 Å, none of the V2–V3 pairs at 2.98 Å, all at 3.00 Å, none of the V1–V3 pairs at 3.89 Å and all of the V1–V2 pairs at 4.12 Å", "energy_meV_per_magnetic_atom": -7.5}, {"order": "spins opposed in none of the V2–V2 pairs at 2.88 Å, none of the V3–V3 pairs at 2.93 Å, all of the V1–V3 pairs at 2.93 Å, none of the V2–V3 pairs at 2.98 Å, none at 3.00 Å, all of the V1–V3 pairs at 3.89 Å and all of the V1–V2 pairs at 4.12 Å", "energy_meV_per_magnetic_atom": -7.2}, {"order": "parallel spins", "energy_meV_per_magnetic_atom": 0}]}, "ground_state": {"method": "r²SCAN+U", "program": "dft", "energy_above_hull_meV_per_atom": 57}, "notes_on_the_results": {"notes": ["By their coarse meshes of k-points, the list's energies can be several meV off.", "Spins are opposed in all of the V1–V3 pairs at 2.88 Å and in none of the V3–V3 pairs at 2.94 Å. The spins form (111) layers 1.3 Å apart, three up and three down. The pairs that O bridges at over 140° are V–O–V at 3.88 Å (163°), all parallel; and V–O–V at 4.12 Å (169°), all opposed.", "This is the lowest state found from 39 collinear starts. The list's distances and energies, per V, are from rougher runs with fewer k-points, on the structure relaxed from parallel spins. With the two compared states relaxed and with the full k-points, this state lies 16.7 meV per V below parallel spins. The order that is lowest in the list ends 0.1 meV per V above this one. The list leaves out further states, from −7.4 up.", "The electrons with a U may settle in several states, and this is the lowest that a search found in this cell."]}}